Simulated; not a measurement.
{"formula": "GaN", "crystal": "GaN", "space_group": "P6_3mc", "property": "how much a point defect lowers the lattice thermal conductivity", "of": {"defect": "Pb on Ga's site", "site": "2b (0.3333, 0.6667, 0)", "charge": 1, "unpaired_electrons": 0, "guest's_distance_from_that_site_in_r²SCAN_Å": 0.01, "masses_amu": {"Pb": 207.2, "Ga": 69.7}, "1e20_per_cm3_as_percent_of_the_atoms": 0.11}, "series": ["Defects on Ga's site in GaN, at a charge of +1, as scatterers of heat", "Pb on Ga's site in GaN, at each charge, as a scatterer of heat", "Pb on Ga's site in different crystals, at a charge of +1, as a scatterer of heat"], "method": {"programs": "VASP 6.6.1 for the forces, phono3py 4.13 for three-phonon scattering and the Boltzmann equation, FourPhonon 1.3 for four-phonon scattering, and our own scripts for the sum over the three lowest branches, isotope scattering (by Tamura's formula), relaxations, force constants and T-matrix", "steps": ["The defect's spin and starting structure were taken from a separate search of ours in VASP, among several structures.", "It was relaxed in r²SCAN in supercells of 72 and 192 sites, and from r²SCAN's structure in HSE06 and in PBEsol in 72, each at that method's own lattice constants, in a uniform background charge. Since one k-point can distort a defect in the small supercell, r²SCAN relaxed it there with 3 symmetric ones, and the force that one alone then leaves was taken out of the other two methods' relaxations. Its distances and stretching constants are given for the large supercell in r²SCAN, and for the small one in the other two.", "In each of those, force constants were calculated for the guest and its first neighbours, and for any far-moved or spin-bearing atoms and their neighbours, by moves of ±0.02 Å, with symmetry used for equivalent atoms. In r²SCAN's small supercell that was done for the nearest 18 atoms, out to about the second neighbours, and every method takes the outer ones' part from there. HSE06 and PBEsol take the change from the small supercell to the large one from r²SCAN. Further out, to about 9 Å, the change in the force constants comes from the defect's strain and the pure crystal's third-order constants.", "Each phonon's rate of scattering is the T-matrix's, which holds to all orders for one defect in an endless crystal (after Mingo and others, 2010). It's averaged over the defect's orientations, multiplied by the concentration, and added to the phonon's other rates. A rate that is given for a frequency is a weighted mean over the phonons within about 12% of it, each scaled to it as the fourth power (or within about 20% and as the square, for the pure crystal's). So near a sharp resonance it can be far from the rate at that very frequency. Mass and bonds interfere, so their separate parts don't add up to the whole. A resonance here is a frequency at which one scattering channel's phase shift rises through an odd multiple of π/2, where that channel scatters as strongly as it can. It may be sharp or very broad, and is counted only if the shift goes on by at least 0.1π before it falls back. The shifts are found with the crystal's spectrum smoothed over about 0.2% of its highest frequency, so a resonance that needs a sharper feature of that spectrum, such as a flat band's edge, isn't counted. In 200 tests on coarser grids of frequencies and wavevectors, 96% gave the same result within 3%. In the others the lowest resonance moved by up to 60%, or was found on only one grid.", "The pure crystal was relaxed in each method, at 0 K and with no thermal expansion. HSE06's was relaxed in r²SCAN with the hybrid's change in the forces and stress added, as found in a supercell of 72 atoms.", "Its harmonic force constants come from moving each atom by ±0.02 Å, in r²SCAN in a supercell of 192 atoms. HSE06's and PBEsol's are those, plus the method's own difference from r²SCAN in 72 atoms. Each supercell has one k-point, away from Γ, and a cutoff of 420 eV. The dipoles' long-range part has VASP's Born charges in PBEsol, and the electronic permittivity in r²SCAN from our DFT code. It's multiplied by 1.05 in HSE06 and 0.91 in PBEsol, as fitted to their distant force constants.", "Its third- and fourth-order constants were fitted to the forces in small, randomly shaken supercells, in r²SCAN and in PBEsol. HSE06 has no fit of its own. It takes r²SCAN's, with the third order multiplied by 0.99, the ratio of the two methods' cubic forces in one shaken supercell.", "The conductivity is the lattice's alone, with three-phonon, four-phonon and natural isotope scattering, and is a mean over directions unless one is named. Relaxation times were summed over a mesh of 10,935 wavevectors, except in the three lowest branches, which our own script summed over 6,000 distinct ones that crowd towards Γ. There the three- and four-phonon rates are interpolated, with the three-phonon ones near Γ calculated on meshes two and four times as fine. For longer waves than were calculated, both are taken to fall as the square of the frequency. What the full solution of the Boltzmann equation adds to the relaxation times' result was taken from a mesh of 2,025 wavevectors, and the tunnelling between branches was added."], "known_error": "This method missed our pass mark against measurements at 300 K. For 11 impurities that give few free carriers, r²SCAN's added thermal resistivity is typically off by a factor of 1.6, either way, where the mark was 1.5. The worst three are off by 2.5 to 3, and the conductivity itself typically by 22%. Of 21 pairs of their samples that differ clearly, 15 are in the right order. A twelfth impurity gave no result. It's much worse for dopants that give free carriers. For five in Si, 3C-SiC and GaN, the measured added resistivity is typically four times r²SCAN's, and can be far more, probably because the carriers' own scattering is left out. So these values aren't those of a crystal with that many free carriers. The change in the force constants is cut off beyond the nearest atoms, in every method alike. Against r²SCAN's own forces for a frozen sound wave, on ten dopants, that put the bonds' part of the scattering off by about 10% in the middle of the acoustic band, and by a typical factor of 1.5 (2.7 at worst) at the lowest frequencies tested, either way. Against published calculations of 12 defects, r²SCAN's added resistivity is within 40% for nine. For three shallow dopants it's about two to four times smaller than theirs, which we haven't explained."}, "results": {"r²SCAN": {"mean_conductivity_at_300_K_without_free_carriers_W_per_m_K": {"pure": 236, "1e17 per cm³": 235, "1e18 per cm³": 227, "1e19 per cm³": 185, "1e20 per cm³": 95.5, "1e21 per cm³": 29.6}, "defects_per_cm3_that_lower_it_by": {"a tenth": 3.1e+18, "half": 5.9e+19}, "with_1e20_defects_per_cm3": {"fall_at_300_K_percent": 60, "added_thermal_resistivity_at_300_K_m_K_per_kW": 6.2, "conductivity_at_300_K_with_part_of_the_scattering_W_per_m_K": {"the change of mass alone": 103, "the change of the bonds alone": 181}, "other_conductivities_W_per_m_K": {"across c, at 300 K": {"pure": 234, "with_defects": 94.2}, "along c, at 300 K": {"pure": 241, "with_defects": 98.1}, "at 200 K": {"pure": 388, "with_defects": 124}, "at 400 K": {"pure": 169, "with_defects": 79.0}, "at 600 K": {"pure": 106, "with_defects": 59.2}, "with boundaries that limit free paths to 20 nm, at 300 K": {"pure": 21.3, "with_defects": 16.7}, "with boundaries that limit free paths to 100 nm, at 300 K": {"pure": 61.5, "with_defects": 35.8}, "with boundaries that limit free paths to 1000 nm, at 300 K": {"pure": 147, "with_defects": 60.4}}, "below_which_half_of_the_heat_is_carried_by_relaxation_times_at_300_K": {"frequency_THz": {"pure": 3.5}, "free_path_nm": {"pure": 350}}, "mean_scattering_rates_of_phonons_at_300_K_per_ns": {"1 THz": {"by_the_defects": 0.25, "by_their_mass_alone": 0.21, "by_their_bonds_alone": 0.016, "in_the_pure_crystal": 1.3}, "1.5 THz": {"by_the_defects": 2.0, "by_their_mass_alone": 1.3, "by_their_bonds_alone": 0.097, "in_the_pure_crystal": 2.2}, "2 THz": {"by_the_defects": 13, "by_their_mass_alone": 6.5, "by_their_bonds_alone": 0.36, "in_the_pure_crystal": 3.9}, "3 THz": {"by_the_defects": 240, "by_their_mass_alone": 140, "by_their_bonds_alone": 3.1, "in_the_pure_crystal": 12}, "4 THz": {"by_the_defects": 51, "by_their_mass_alone": 70, "by_their_bonds_alone": 37, "in_the_pure_crystal": 30}, "6 THz": {"by_the_defects": 41, "by_their_mass_alone": 34, "by_their_bonds_alone": 21, "in_the_pure_crystal": 27}}}, "lowest_resonance": {"frequency_THz": 2.9}, "the_guest's_neighbours": [{"to": "3 N", "distance_Å": 2.13, "stretching_constant_eV_per_Å2": 11.1}, {"to": "1 N", "distance_Å": 2.14, "stretching_constant_eV_per_Å2": 10.4}], "Ga's_neighbours_in_the_pure_crystal": [{"to": "4 N", "distance_Å": 1.95, "stretching_constant_eV_per_Å2": 8.2}], "principal_stiffnesses_against_moving_that_atom_alone_eV_per_Å2": {"Pb": [21.3, 22.4, 22.4], "Ga in the pure crystal": [18.7, 19.2, 19.2]}}, "HSE06": {"mean_conductivity_at_300_K_without_free_carriers_W_per_m_K": {"pure": 234, "1e17 per cm³": 233, "1e18 per cm³": 225, "1e19 per cm³": 185, "1e20 per cm³": 97.6, "1e21 per cm³": 31.2}, "defects_per_cm3_that_lower_it_by": {"a tenth": 3.2e+18, "half": 6.2e+19}, "with_1e20_defects_per_cm3": {"fall_at_300_K_percent": 58, "added_thermal_resistivity_at_300_K_m_K_per_kW": 6.0, "conductivity_at_300_K_with_part_of_the_scattering_W_per_m_K": {"the change of mass alone": 104, "the change of the bonds alone": 184}, "other_conductivities_W_per_m_K": {"across c, at 300 K": {"pure": 235, "with_defects": 97.1}, "along c, at 300 K": {"pure": 234, "with_defects": 98.5}, "at 200 K": {"pure": 390, "with_defects": 129}, "at 400 K": {"pure": 167, "with_defects": 80.0}, "at 600 K": {"pure": 104, "with_defects": 59.3}, "with boundaries that limit free paths to 20 nm, at 300 K": {"pure": 21.5, "with_defects": 16.8}, "with boundaries that limit free paths to 100 nm, at 300 K": {"pure": 60.9, "with_defects": 35.7}, "with boundaries that limit free paths to 1000 nm, at 300 K": {"pure": 144, "with_defects": 60.0}}, "below_which_half_of_the_heat_is_carried_by_relaxation_times_at_300_K": {"frequency_THz": {"pure": 3.4}, "free_path_nm": {"pure": 370}}, "mean_scattering_rates_of_phonons_at_300_K_per_ns": {"1 THz": {"by_the_defects": 0.24, "by_their_mass_alone": 0.2, "by_their_bonds_alone": 0.013, "in_the_pure_crystal": 1.2}, "1.5 THz": {"by_the_defects": 1.8, "by_their_mass_alone": 1.3, "by_their_bonds_alone": 0.079, "in_the_pure_crystal": 2.1}, "2 THz": {"by_the_defects": 11, "by_their_mass_alone": 6.0, "by_their_bonds_alone": 0.29, "in_the_pure_crystal": 3.9}, "3 THz": {"by_the_defects": 250, "by_their_mass_alone": 130, "by_their_bonds_alone": 2.4, "in_the_pure_crystal": 12}, "4 THz": {"by_the_defects": 56, "by_their_mass_alone": 78, "by_their_bonds_alone": 28, "in_the_pure_crystal": 30}, "6 THz": {"by_the_defects": 42, "by_their_mass_alone": 35, "by_their_bonds_alone": 22, "in_the_pure_crystal": 29}}}, "lowest_resonance": {"frequency_THz": 2.9}, "the_guest's_neighbours": [{"to": "3 N", "distance_Å": 2.11, "stretching_constant_eV_per_Å2": 12.1}, {"to": "1 N", "distance_Å": 2.13, "stretching_constant_eV_per_Å2": 11.0}], "Ga's_neighbours_in_the_pure_crystal": [{"to": "3 N", "distance_Å": 1.94, "stretching_constant_eV_per_Å2": 8.1}, {"to": "1 N", "distance_Å": 1.95, "stretching_constant_eV_per_Å2": 7.6}], "principal_stiffnesses_against_moving_that_atom_alone_eV_per_Å2": {"Pb": [22.3, 23.7, 23.7], "Ga in the pure crystal": [18.4, 19.4, 19.4]}}, "PBEsol": {"mean_conductivity_at_300_K_without_free_carriers_W_per_m_K": {"pure": 221, "1e17 per cm³": 220, "1e18 per cm³": 212, "1e19 per cm³": 175, "1e20 per cm³": 92.4, "1e21 per cm³": 29.0}, "defects_per_cm3_that_lower_it_by": {"a tenth": 3.3e+18, "half": 6.4e+19}, "with_1e20_defects_per_cm3": {"fall_at_300_K_percent": 58, "added_thermal_resistivity_at_300_K_m_K_per_kW": 6.3, "conductivity_at_300_K_with_part_of_the_scattering_W_per_m_K": {"the change of mass alone": 98.8, "the change of the bonds alone": 172}, "other_conductivities_W_per_m_K": {"across c, at 300 K": {"pure": 220, "with_defects": 91.4}, "along c, at 300 K": {"pure": 223, "with_defects": 94.5}, "at 200 K": {"pure": 367, "with_defects": 121}, "at 400 K": {"pure": 157, "with_defects": 75.9}, "at 600 K": {"pure": 97.0, "with_defects": 56.1}, "with boundaries that limit free paths to 20 nm, at 300 K": {"pure": 20.6, "with_defects": 16.2}, "with boundaries that limit free paths to 100 nm, at 300 K": {"pure": 58.6, "with_defects": 34.6}, "with boundaries that limit free paths to 1000 nm, at 300 K": {"pure": 138, "with_defects": 58.4}}, "below_which_half_of_the_heat_is_carried_by_relaxation_times_at_300_K": {"frequency_THz": {"pure": 3.4}, "free_path_nm": {"pure": 350}}, "mean_scattering_rates_of_phonons_at_300_K_per_ns": {"1 THz": {"by_the_defects": 0.28, "by_their_mass_alone": 0.22, "by_their_bonds_alone": 0.017, "in_the_pure_crystal": 1.3}, "1.5 THz": {"by_the_defects": 2.2, "by_their_mass_alone": 1.5, "by_their_bonds_alone": 0.098, "in_the_pure_crystal": 2.4}, "2 THz": {"by_the_defects": 15, "by_their_mass_alone": 7.4, "by_their_bonds_alone": 0.37, "in_the_pure_crystal": 4.1}, "3 THz": {"by_the_defects": 200, "by_their_mass_alone": 150, "by_their_bonds_alone": 3.4, "in_the_pure_crystal": 13}, "4 THz": {"by_the_defects": 46, "by_their_mass_alone": 56, "by_their_bonds_alone": 40, "in_the_pure_crystal": 33}, "6 THz": {"by_the_defects": 39, "by_their_mass_alone": 33, "by_their_bonds_alone": 18, "in_the_pure_crystal": 29}}}, "lowest_resonance": {"frequency_THz": 2.8}, "the_guest's_neighbours": [{"to": "3 N", "distance_Å": 2.12, "stretching_constant_eV_per_Å2": 11.2}, {"to": "1 N", "distance_Å": 2.14, "stretching_constant_eV_per_Å2": 10.2}], "Ga's_neighbours_in_the_pure_crystal": [{"to": "4 N", "distance_Å": 1.95, "stretching_constant_eV_per_Å2": 7.9}], "principal_stiffnesses_against_moving_that_atom_alone_eV_per_Å2": {"Pb": [20.6, 21.7, 21.7], "Ga in the pure crystal": [17.7, 18.4, 18.4]}}}, "agreement": "At 300 K, 1e20 of these defects per cm³ lower the mean conductivity by 60% in r²SCAN, 58% in HSE06 and 58% in PBEsol. So the methods agree closely on the added resistivity, whose largest value is 1.05 times the smallest. Beside that of the Ga that it replaces, the guest's mean stiffness is 16% higher in r²SCAN, 22% higher in HSE06 and 17% higher in PBEsol. In every method the change of mass alone scatters more than that of the bonds. The lowest resonance is at 2.9 THz in r²SCAN, 2.9 THz in HSE06 and 2.8 THz in PBEsol.", "structure": {"host": {"cell_in_Å": {"r²SCAN": {"a": 3.189, "c": 5.193}, "HSE06": {"a": 3.184, "c": 5.18}, "PBEsol": {"a": 3.181, "c": 5.182}}, "sites_in_r²SCAN": [["Ga", "2b", 0.3333, 0.6667, 0.0], ["N", "2b", 0.3333, 0.6667, 0.3768]], "starting_structure": "a calculated one from the Materials Project"}, "the_guest's_place_in_r²SCAN_as_fractions_of_the_cell": [0.335, 0.668, 0.999], "nearby_atoms_in_r²SCAN_in_Å_from_the_guest_with_x_along_a_and_y_in_the_plane_of_a_and_b": [["Pb", 0.0, 0.0, 0.0], ["N", 1.74, -1.01, -0.7], ["N", -0.01, 2.02, -0.7], ["N", -1.74, -1.01, -0.7], ["N", 0.0, 0.0, 2.14], ["N", 0.0, 0.0, -3.2], ["Ga", 1.63, -0.95, 2.66], ["Ga", 1.62, -0.94, -2.66], ["Ga", -1.64, 2.82, 0.01], ["Ga", 0.0, 1.89, 2.66], ["Ga", 0.0, 1.88, -2.66], ["Ga", 1.62, -2.83, 0.01], ["Ga", 3.26, 0.0, 0.01], ["Ga", 1.63, 2.82, 0.01], ["Ga", -3.26, 0.0, 0.01], ["Ga", -1.63, -0.94, -2.66], ["Ga", -1.63, -2.83, 0.01], ["Ga", -1.64, -0.95, 2.66]]}, "notes": {"on all the methods": ["These values are for this defect alone, spread at random, with no clusters or precipitates. The higher concentrations may be far more than the crystal can dissolve.", "A charged defect comes with free carriers or with other defects that balance its charge, and their own scattering is left out, as is any heat that carriers conduct. For a shallow dopant, the free carriers can scatter more than the dopant does.", "The charge's pull on the ions is included only within the supercell. In 16 tests in r²SCAN, carrying it on to 11 Å by Coulomb's law typically raised the added resistivity by about 10% (from −4 to +21%), so it's probably a little low here, unless other charges screen that pull. The rates at the lowest frequencies typically rose by half, and at most nearly threefold, while some others fell. In 56 more tests it moved the lowest resonance by over 10% in about a tenth, and at most by a factor of two.", "Spin–orbit coupling is left out.", "In r²SCAN, the added resistivity at 1e20 per cm³ changes by 1.6% without the finest mesh of wavevectors, by relaxation times, and by 0.22% if the second neighbours' own force constants come from the strain alone.", "In the small supercell, one k-point leaves a force of up to 0.13 eV/Å in r²SCAN on the structure that was relaxed with several. So the defect feels its periodic images strongly there, and the other methods' differences from r²SCAN are less sure.", "The pure crystal's own force constants and scattering rates were calculated once beforehand, in 599 core-hours, which the runs below leave out.", "VASP prints its BRMIX warning once in a charged cell's first, rough run, since that starts from neutral atoms' density. That one is harmless."]}, "run_times": ["r²SCAN relaxation in VASP, 2 runs (72 to 192 atoms): 801 to 3,100 s each on 32 vCPUs (AMD EPYC).", "r²SCAN relaxation in VASP (72 atoms): 126 s on 16 vCPUs (AMD EPYC).", "r²SCAN force constants in VASP, 2 runs (72 atoms): 2,678 to 2,694 s each on 16 vCPUs (AMD EPYC, Intel Xeon).", "the change in the force constants, and the supercell's stability, 4 runs: 1 to 3 s each on 4 vCPUs (AMD EPYC, Intel Xeon).", "r²SCAN force constants in VASP, 3 runs (192 atoms): 2,381 to 3,335 s each on 32 vCPUs (AMD EPYC, Intel Xeon).", "the T-matrix, and the Boltzmann equation in phono3py, 3 runs: 164 to 259 s each on 16 vCPUs (AMD EPYC).", "the scattering's phase shifts, for any resonances, 3 runs: 67 to 74 s each on 16 vCPUs (AMD EPYC, Intel Xeon).", "HSE06 relaxation in VASP (72 atoms): 894 s on 32 vCPUs (AMD EPYC).", "HSE06 force constants in VASP, 3 runs (72 atoms): 1,317 to 2,093 s each on 32 vCPUs (AMD EPYC, Intel Xeon).", "PBEsol relaxation in VASP (72 atoms): 171 s on 16 vCPUs (AMD EPYC).", "PBEsol force constants in VASP (72 atoms): 974 s on 16 vCPUs (AMD EPYC)."]}